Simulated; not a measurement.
{"formula": "Gd2H2I3Br", "space_group": "P3m1", "property": "Bader charges", "method": {"name": "r²SCAN+rVV10, with Bader's analysis of the density", "program": "our DFT code", "known_error": "In our tests on over 100 crystals, our DFT code's and VASP's mean charges of an element differed by 0.01 e in the median, and by about 0.3 e at most, in perchlorates, where our DFT code's match a calculation with all the electrons."}, "notes": ["Sites are numbered by element in the order of the structure's list, and are given only where an element's atoms differ by 0.05 e or more.", "A Bader charge is not an oxidation state: in a salt it's usually smaller, and in an alloy it also counts how the atoms share the space.", "Our own script averages the atoms' charges, and gives any maximum of the density on a bond between two like atoms of a non-metal or metalloid to those atoms.", "The values leave out spin–orbit coupling.", "The remaining notes are on the crystal's structure and ground state.", "The gap of a halide in r²SCAN+rVV10 is typically 25 to 35% too narrow, by our tests.", "With spin–orbit coupling a gap in r²SCAN+rVV10 is usually too narrow, so it needn't be nearer the real one than the gap without.", "r²SCAN+rVV10 can choose the wrong magnetic order, or give one to a crystal that really has none."], "values": {"mean_charges_e": {"Gd": 1.84, "H": -0.62, "I": -0.59, "Br": -0.67}, "charges_of_unlike_sites_e": {"Gd1": 1.81, "Gd2": 1.88}, "mean_basin_volumes_Å3": {"Gd": 16.5, "H": 8.1, "I": 41.0, "Br": 34.8}}, "structure": {"cell": {"a": 3.984, "c": 15.077}, "sites": [["Gd", "1a", 0, 0, 0], ["Gd", "1a", 0, 0, 0.4845], ["H", "1b", "1/3", "2/3", 0.4866], ["H", "1c", "2/3", "1/3", 0.9998], ["I", "1b", "1/3", "2/3", 0.1414], ["I", "1b", "1/3", "2/3", 0.8583], ["I", "1c", "2/3", "1/3", 0.6266], ["Br", "1c", "2/3", "1/3", 0.3606]], "relaxed_in": "r²SCAN+rVV10", "starting_structure": "a calculated one from the Open Quantum Materials Database"}, "ground_state": {"method": "r²SCAN+rVV10", "program": "our DFT code", "energy_above_hull_meV_per_atom": 4, "magnetic_order": "antiferromagnetic"}, "run_times": {"this_property": ["Our DFT code, r²SCAN+rVV10 single point with Bader charges (16 atoms, 144 k-points, spin-polarised): 2.0 min on 16 vCPUs (Intel Xeon)."]}}